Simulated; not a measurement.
{"formula": "CePaN2Te", "space_group": "I4mm", "property": "refractive index and optical absorption", "method": {"name": "r²SCAN by independent particles, moved to HSE06's gap, without excitons, local fields, phonons or spin–orbit coupling", "program": "dft", "known_error": "We have no test on magnets, and in our tests on 54 other crystals with direct gaps over 1.2 eV, it missed the refractive index measured below the gap by 3% on average."}, "notes": ["Spin–orbit coupling, which is left out, splits a partly filled f shell, and may change the gap and this spectrum markedly.", "The onsets share the error of HSE06's gap. We have no test on such magnets, and in our tests on 44 magnetic insulators of 3d metals HSE06 missed the measured gap by 0.7 eV on average.", "Coordinates of k are in the reciprocal axes of the conventional cell.", "The remaining notes are on the crystal's structure and ground state.", "Few compounds of Pa have been made, so a missing competing phase is likelier than usual.", "r²SCAN leaves the 4f electron of trivalent Ce at the Fermi level, which can make an insulator a metal. A partly filled 4f shell has several states in r²SCAN, and a calculation can end in one that is up to 0.1 eV per atom above the lowest.", "The ground state's two gaps alone don't show whether spin–orbit coupling has inverted the bands.", "Beside the open 4f shell of trivalent Ce, Eu or Yb, the gap in r²SCAN usually opens at the 4f levels, and was 4 to 8 times too narrow in our tests on five oxides.", "r²SCAN can choose the wrong magnetic order, or give one to a crystal that really has none."], "caution": "The crystal's structure or ground state is in some doubt; see the notes after the results.", "structure": {"cell": {"a": 4.001, "c": 12.88}, "sites": [["Ce", "2a", 0, 0, 0], ["Pa", "2a", 0, 0, 0.3235], ["N", "4b", 0, 0.5, 0.3971], ["Te", "2a", 0, 0, 0.6619]], "relaxed_in": "r²SCAN", "starting_structure": "a calculated one from the Alexandria database"}, "values": {"refractive_index_at_long_wavelengths": 3.0, "electronic_permittivity": 8.98, "refractive_index_at_589_nm": 2.02, "refractive_index_at_589_nm_by_polarisation": {"across c": 2.13, "along c": 1.74}, "birefringence_at_long_wavelengths": 0.082, "birefringence_at_589_nm": 0.606, "abbe_number": null, "onset_of_direct_absorption_at_1_per_μm_eV": 1.77, "onset_above_band_gap_eV": 0.15, "onset_of_direct_absorption_at_10_per_μm_eV": 1.9, "direct_absorption_at_589_nm_per_μm": 26, "efficiency_of_an_ideal_solar_cell_0.5_μm_thick_by_direct_absorption_percent": 24.3}, "ground_state": {"method": "r²SCAN", "program": "dft", "energy_above_hull_meV_per_atom": 0, "magnetic_order": "ferromagnetic", "kind_of_order_is_decided_in_this_method": false}, "notes_on_the_results": {"notes": ["Every transition is moved up by 1.60 eV, which makes the least direct gap 1.75 eV, as in HSE06. The band gap in HSE06 is 1.63 eV, and without phonons nothing is absorbed between the two.", "The transition across r²SCAN's least direct gap, at the zone-boundary point k = (0, 0, 1), is weak: its Kane energy 2|p|²/m is 0.02 eV, as a mean over polarisations (0.03 across c and 0.00 along c). The first transition at that point whose mean Kane energy is 1 eV or more lies 1.56 eV higher.", "Some polarisation reaches 1 per μm at 1.75 eV, and at 1.87 eV all of them do, a spread of 0.11 eV. By axis, it is first reached at 1.76 eV across c and 1.87 eV along c.", "Up to 9 eV, the mean ε₂, smoothed by 0.1 eV, has peaks of 8.4 at 2.0 eV, 13 at 4.7 eV and 12 at 5.3 eV.", "Light of 589 nm lies above the direct gap, so the index there is the real part of a complex one, which we haven't tested and which can change fast with the wavelength. The mean index doesn't rise from 656 nm to 486, where it is 4.32 and 2.75, so it has no Abbe number.", "The mean indices, the absorption, its onsets and the efficiency are from n and k averaged over the three principal polarisations, whose permittivities are the eigenvalues of the complex tensor. The electronic permittivity is the mean of those eigenvalues in the static limit, and so needn't be the mean index squared. At 589 nm the three polarisations have indices of 1.74, 1.98 and 2.35, and coefficients 4πk/λ of 56, 15 and 6.9 per μm. The calculated state has less symmetry than the space group, so the principal polarisations aren't those that the space group singles out, and this spectrum is that of one domain. A figure across c is from ε averaged over that plane. The onsets that are given for single polarisations are for linear ones, which needn't be these. Where the polarisations differ much, a real film or powder can be far from their mean, depending on its grains' size and orientation. Strong transitions at lower photon energies push at least one polarisation's ε₁ near or below zero there. Local fields and those transitions' lifetimes would move and weaken that resonance, so the values at this wavelength are only rough.", "Sunlight (AM1.5G) offers 24.7 mA/cm² above the band gap of 1.63 eV, of which a film 500 nm thick on a mirror, with no reflection at its front, absorbs 19.9 by direct transitions. With only the radiative loss of a perfect absorber with that gap, a film's efficiency would be 24.3%. That is as uncertain as the absorption near the edge.", "The shift exceeds the gap that it corrects, so the strength of the absorption near the edge is uncertain. Where that absorption is strong, the index is uncertain too, even at long wavelengths. In a magnet one shift for all transitions is crude, and those within an ion's own shell, which colour many such crystals, are missing. Its magnetic order, with its orbitals, has less symmetry than the given structure, and so adds to any difference between polarisations. Domains, or warmth, would average that part out. With Pa, spin–orbit coupling could lower the edge by anything from almost nothing to about 1.2 eV, and no value from this spectrum is corrected for that. If p, d or f levels of Pa and Te form a band edge, spin–orbit coupling mixes them, which can brighten a weak or forbidden transition, though not one that parity forbids, and can shrink the spread between polarisations. r²SCAN misplaces the f levels of Ce and Pa, so the transitions from or to them are unreliable.", "The order of its orbitals, or a slight distortion, splits polarisations that the given structure makes alike, so the spread of the onsets is unsure, and the birefringence may owe something to that order.", "The remaining notes are on the crystal's structure and ground state.", "The magnetic order is undecided, since an order that lay near or below parallel spins in rougher runs has no final run on this structure.", "A distortion to a lower symmetry strains the crystal by up to 0.4% and shifts atoms by up to 0.01 Å, which is averaged out in the structure that is given."]}, "run_times": {"this_property": ["HSE06 single point with band energies, with its SCF unconverged (5 atoms, 64 k-points, bands at 9 k-points, spin-polarised): 29 s on 16 vCPUs (AMD EPYC).", "HSE06 single point with band energies (5 atoms, 64 k-points, bands at 9 k-points, spin-polarised): 9.6 min on 16 vCPUs (Intel Xeon).", "r²SCAN single point with independent-particle optics, 2 runs (5 atoms, 405 k-points, spin-polarised): 4.1 min (1 k-point for the optics, 31 empty bands) and 29 min (45 empty bands, k·p interpolation between the k-points) on 4 vCPUs (Intel Xeon).", "Together these used 4.9 vCPU-hours."]}}